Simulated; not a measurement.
{"formula": "La3YAu2", "space_group": "Pmc2_1", "property": "Bader charges", "method": {"name": "r²SCAN, with Bader's analysis of the density", "program": "our DFT code", "known_error": "In our tests on over 100 crystals, our DFT code's and VASP's mean charges of an element differed by 0.01 e in the median, and by about 0.3 e at most, in perchlorates, where our DFT code's match a calculation with all the electrons."}, "notes": ["Sites are numbered by element in the order of the structure's list, and are given only where an element's atoms differ by 0.05 e or more.", "A Bader charge is not an oxidation state: in a salt it's usually smaller, and in an alloy it also counts how the atoms share the space.", "Our own script averages the atoms' charges, and gives any maximum of the density on a bond between two like atoms of a non-metal or metalloid to those atoms.", "Electrons between the atoms, as in an electride, count as an atom's unless the density has a maximum there.", "The values leave out spin–orbit coupling."], "values": {"mean_charges_e": {"La": 1.11, "Y": 1.39, "Au": -2.36}, "charges_of_unlike_sites_e": {"La1": 1.05, "La2": 1.16, "La3": 1.12, "Au1": -2.39, "Au2": -2.33}, "mean_basin_volumes_Å3": {"La": 26.4, "Y": 20.8, "Au": 38.7}}, "structure": {"cell": {"a": 5.153, "b": 9.466, "c": 7.279}, "sites": [["La", "2a", 0, 0.082, 0], ["La", "2a", 0, 0.3378, 0.3512], ["La", "2b", 0.5, 0.1615, 0.655], ["Y", "2b", 0.5, 0.4255, 0.006], ["Au", "2a", 0, 0.3535, 0.7742], ["Au", "2b", 0.5, 0.163, 0.2337]], "relaxed_in": "r²SCAN", "starting_structure": "a calculated one from the Alexandria database"}, "ground_state": {"method": "r²SCAN", "program": "our DFT code", "energy_above_hull_meV_per_atom": 22, "magnetic_order": "none"}, "run_times": {"this_property": ["Our DFT code, r²SCAN single point with Bader charges (12 atoms, 240 k-points): 21 s on 16 vCPUs (AMD EPYC)."]}}